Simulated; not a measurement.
{"formula": "KLiAgBr3", "space_group": "P2_1/m", "property": "spin–orbit splittings at the band edges", "method": {"name": "r²SCAN with spin–orbit coupling", "program": "dft", "known_error": "In our tests on 11 semiconductors with no atom heavier than tellurium, r²SCAN's split-off energies were typically 5% under the measured ones (in Carrier and Wei, arXiv:cond-mat/0403409), while its gaps are usually too narrow, and its spin splittings have had only one test against measurement (Sakano et al., arXiv:1205.3005)."}, "notes": ["The bands, and so the gap, were made self-consistent with spin–orbit coupling, with no atom moved.", "The crystal has an inversion, which with time reversal keeps every level twofold, so no band's spins are split.", "Coordinates of k are in the reciprocal axes of the conventional cell.", "The remaining notes are on the crystal's structure and ground state.", "r²SCAN+rVV10 puts Cu's and Ag's filled d levels too high, so such a compound's gap is typically 1 to 2 eV too narrow, and can close."], "values": {"r²SCAN_gap_without_the_coupling_eV": 3.13, "r²SCAN_gap_with_the_coupling_eV": 3.11, "valence_top_at": "near k = (0.29, 0, −0.29)", "conduction_bottom_at": "Γ", "valence_spin_splitting_meV": 0, "valence_spin_splitting_coefficient_α_eV_Å": 0, "conduction_spin_splitting_meV": 0, "conduction_spin_splitting_coefficient_α_eV_Å": 0}, "structure": {"cell": {"a": 8.412, "b": 4.16, "c": 9.777, "beta": 108.26}, "sites": [["K", "2e", 0.1962, 0.25, 0.2368], ["Li", "2e", 0.1401, 0.25, 0.6257], ["Ag", "2e", 0.6257, 0.25, 0.0875], ["Br", "2e", 0.1253, 0.25, 0.8818], ["Br", "2e", 0.5188, 0.25, 0.7904], ["Br", "2e", 0.8083, 0.25, 0.4994]], "relaxed_in": "r²SCAN+rVV10", "starting_structure": "a calculated one from the Alexandria database"}, "ground_state": {"method": "r²SCAN+rVV10", "program": "dft", "energy_above_hull_meV_per_atom": 28, "magnetic_order": "none"}, "notes_on_the_results": {"notes": ["Without the coupling, neither edge is a threefold level that lies clear of the other bands, so no split-off energy is given."]}, "run_times": {"this_property": ["r²SCAN single point, 2 runs (12 atoms): 7 s (32 k-points) and 21 s (120 k-points) on 4 vCPUs (Intel Xeon).", "r²SCAN single point with band energies (12 atoms, 32 k-points, bands at 88 k-points): 8 s on 16 vCPUs (Intel Xeon).", "r²SCAN single point with band energies (12 atoms, 32 k-points, bands at 15 k-points): 12 s on 4 vCPUs (Intel Xeon).", "r²SCAN+SOC single point with band energies (12 atoms, 32 k-points, with a search for the band edges over many further k-points): 15 s on 16 vCPUs (Intel Xeon).", "Together these used 8.8 vCPU-minutes."]}}